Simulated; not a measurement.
{"formula": "Tl3Mg2SnCl9", "space_group": "P-3m1", "property": "effective masses", "method": {"name": "r²SCAN+rVV10 without spin–orbit coupling or phonons, as the bare bands' conductivity masses, averaged over each edge's carriers at 300 K", "program": "The DFT code and BoltzTraP2 26.3.1"}, "notes": ["A carrier's mass is the harmonic mean over directions.", "The distance to the next band is the least at one k-point, among the states within 0.1 eV of the edge.", "Spin–orbit coupling on its heavy atoms can change the masses markedly.", "The remaining notes are on the crystal's structure and ground state.", "Without spin–orbit coupling, the gap in r²SCAN+rVV10 of a halide of Tl or Pb is typically about 10% too narrow.", "With spin–orbit coupling a gap in r²SCAN+rVV10 is usually too narrow, so it needn't be nearer the real one than the gap without."], "caution": "Some of these results are doubtful; see the notes after them.", "values": {"electron_mass_mₑ": 0.51, "electron_density_of_states_mass_mₑ": 1.1, "effective_density_of_conduction_states_at_300_K_per_cm3": 2.7e+19, "conduction_bottom_at": "L", "distance_to_the_next_conduction_band_eV": 0.16, "hole_mass_mₑ": 3.1, "hole_masses_by_direction_mₑ": {"in the ab plane": 2.1, "along c": 33}, "hole_density_of_states_mass_mₑ": 6.0, "effective_density_of_valence_states_at_300_K_per_cm3": 3.7e+20, "valence_top_at": "K", "distance_to_the_next_valence_band_eV": 1.22}, "structure": {"cell": {"a": 7.138, "c": 9.164}, "sites": [["Tl", "1a", 0, 0, 0], ["Tl", "2d", "1/3", "2/3", 0.2919], ["Mg", "2d", "1/3", "2/3", 0.8432], ["Sn", "1b", 0, 0, 0.5], ["Cl", "3e", 0.5, 0, 0], ["Cl", "6i", 0.171, 0.829, 0.6923]], "relaxed_in": "r²SCAN+rVV10", "starting_structure": "a calculated one from the Alexandria database"}, "ground_state": {"method": "r²SCAN+rVV10", "program": "dft", "energy_above_hull_meV_per_atom": 54, "magnetic_order": "none"}, "notes_on_the_results": {"on_the_method": {"known_error": "We have no test on bands as narrow as its holes', whose masses depend strongly on the functional, and whose real carriers often hop as small polarons."}}, "run_times": {"this_property": ["r²SCAN+rVV10 single point with band energies, 6 runs (15 atoms, 36 k-points): from 8 s (bands at 60 k-points) to 32 s (bands at 320 k-points) on 16 vCPUs (Intel Xeon), summing to 2.1 min.", "BoltzTraP2, band interpolation and Boltzmann transport (15 atoms, 3 bands, 447 irreducible k-points): 7 s on 4 vCPUs (AMD EPYC).", "Together these used 34 vCPU-minutes."]}}